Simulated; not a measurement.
{"formula": "CuSbS2", "space_group": "Pnma", "property": "the electronic and static permittivities, Born charges and optical vibrations at Γ", "method": {"name": "the dielectric response, starting from the crystal as relaxed in revPBE+D3", "program": "our DFT code", "run_in": "revPBE+D3", "as_run": ["Our DFT code calculated the response to a field and the vibrations at Γ by perturbation theory in revPBE+D3, for the relaxed crystal."], "by_quantity": ["birefringence: revPBE+D3, of the electrons alone, at long wavelengths; in size", "refractive index: revPBE+D3, of the electrons alone, at long wavelengths"], "in_general": "Perturbation theory gives the electronic permittivity and, except in most magnets, the Born charges. Where it can't take the ground state's functional, another stands in. Harmonic vibrations give the ions' part. Against measurements, r²SCAN's electronic permittivity was typically 5% off (HSE06's 2%), at worst 31% high or 66% low, and the top frequency 3%. Across 120 crystals, r²SCAN's static permittivity was typically 4% off below 20, and 21% above. Our DFT code gives the electrons' response and force constants. A repeat uses VASP. Our own scripts take slopes where runs give only forces or Berry phases, impose symmetry and sum rules, find the modes, and apply Gonze and Lee's formulas.", "caveats": ["In our tests r²SCAN's ε∞ was 7% above measurement in GaAs, but 29% in Cu₂O, whose band edge has d states."]}, "notes": ["Our DFT code calculated the response to a field and the vibrations at Γ by perturbation theory in revPBE+D3, for the relaxed crystal."], "caution": "Some of these results are doubtful; see the notes after them.", "values": {"electronic_permittivity": 15.0, "static_permittivity": 29.7, "refractive_index": 3.873, "birefringence": 0.174, "lowest_optical_vibration_at_Γ_in_cm⁻¹": 25, "highest_vibration_at_Γ_without_the_longitudinal_shift_in_cm⁻¹": 364, "highest_vibration_at_Γ_with_the_longitudinal_shift_in_cm⁻¹": 364}, "structure": {"cell": {"a": 5.966, "b": 3.73, "c": 14.092}, "sites": [["Cu", "4c", 0.2463, 0.25, 0.1733], ["Sb", "4c", 0.2825, 0.25, 0.944], ["S", "4c", 0.1252, 0.25, 0.324], ["S", "4c", 0.3783, 0.25, 0.5952]], "relaxed_in": "revPBE+D3", "starting_structure": "a measured one from the Crystallography Open Database"}, "notes_on_the_results": {"notes": ["Electronic permittivity ε∞, with the ions held: 14.44 along a, 15.79 along b and 14.78 along c, with a mean of 15.00. Well below the gap and above the vibrations, the mean gives a refractive index of 3.873, and the birefringence is 0.174. In revPBE+D3, whose gaps are usually too narrow, the least direct gap is only 1.11 eV, so the index and the figures that follow from it may be too large. In our tests r²SCAN's ε∞ was 7% above measurement in GaAs, but 29% in Cu₂O, whose band edge has d states.", "Born charges in e, as means over directions: Cu +0.58 (principal values +0.40, +0.58 and +0.74), Sb +3.99 (principal values +2.14, +4.29 and +5.54), S1 −2.05 (principal values −3.67, −1.69 and −0.80), S2 −2.51 (principal values −3.01, −2.61 and −1.92).", "Static permittivity, with the ions free and the cell held: 18.4 along a, 51.3 along b and 19.3 along c, with a mean of 29.7. Of the 14.7 that the ions add to the mean, 8.03 comes from the vibration at 58 cm⁻¹ (kinetic energy 47% Cu, 40% Sb and 13% S), 3.81 from that at 205 cm⁻¹ (75% S, 14% Cu and 10% Sb) and 1.26 from that at 190 cm⁻¹ (71% S and 27% Sb). The polar vibrations' mean frequency, weighted by what each adds and taken over inverse squares, is 75 cm⁻¹.", "Optical vibrations at Γ, without the longitudinal shift, run from 25 to 364 cm⁻¹, and number 45. The lowest one's kinetic energy is 74% Sb and 16% S, and the highest one's 87% S. With the field that a long polar wave brings, the highest frequency in any direction is 364 cm⁻¹."], "on_the_method": {"caveats": ["In revPBE+D3, whose gaps are usually too narrow, the least direct gap is only 1.11 eV, so the index and the figures that follow from it may be too large."]}}, "run_times": {"this_calculation": ["Our DFT code, revPBE+D3 DFPT Γ-point phonons, permittivity and Born charges with their ground state (16 atoms, 80 k-points, 1,296-point k-mesh for the field's response in a reduced basis): 5.3 min on 16 vCPUs (AMD EPYC)."]}}